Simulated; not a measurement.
{"formula": "YSbS3", "space_group": "P2_1/m", "property": "point defect", "of": {"defect": "interstitial H"}, "method": {"name": "HSE06 supercell at one k-point, with the atoms held where r²SCAN+rVV10 left them after a search in PBEsol, and corrected for its size", "program": "VASP 6.6.1, with our DFT code for the band gap and the permittivities, our DFT code for the step to the valence-band top, and pydefect 0.10.1 for the correction", "known_error": "Hydrogen's levels were 0.09 eV from measured ones on average in eight semiconductors. Any check of this hybrid's levels against measurement, here or in the notes, used r²SCAN's step from the supercell's highest filled level to the valence-band top. None was repeated with the hybrid's own step, which is used here. That step is calculated in our DFT code, and is taken to be the same in VASP."}, "notes": ["Charges from +1 to −1 were calculated, in a supercell of 50 atoms whose images lie 11.0 Å apart. There, at one mean-value k-point, away from Γ, VASP relaxed eleven defect structures with PBEsol, and then, with r²SCAN+rVV10, the best at each charge that the defect held. A relaxation stops, often at its first step in the second functional, once it is predicted to gain under 4 meV more in the first or 8 meV in the second, and that gain is counted. One that runs out of steps may have up to 50 meV left. The size correction (after Kumagai and Oba) uses a static permittivity of 14 to 41 by axis.", "Only its likeliest places were calculated, so a lower one may have been missed. Only the nearest neighbours are listed, so longer bonds may be left out.", "The remaining notes are on the crystal's structure and ground state.", "Without spin–orbit coupling, a narrow gap in r²SCAN+rVV10 of a compound of Sb, Te, Hg or Tl can be too wide as well as too narrow."], "caution": "The crystal's structure or ground state is in some doubt; see the notes after the results.", "values": {"host_band_gap_eV": 1.38, "stable_charges": [1, -1], "transition_levels": [{"charges": "+1/-1", "above_valence_band_eV": 1.09, "below_conduction_band_eV": 0.29}]}, "structure": {"cell": {"a": 7.529, "b": 3.992, "c": 7.664, "beta": 94.54}, "sites": [["Y", "2e", 0.0853, 0.25, 0.241], ["Sb", "2e", 0.4096, 0.25, 0.8234], ["S", "2e", 0.1298, 0.25, 0.6258], ["S", "2e", 0.462, 0.25, 0.3345], ["S", "2e", 0.8115, 0.25, 0.9727]], "relaxed_in": "r²SCAN+rVV10", "starting_structure": "a calculated one from the Alexandria database"}, "ground_state": {"method": "r²SCAN+rVV10", "program": "our DFT code", "energy_above_hull_meV_per_atom": 32, "magnetic_order": "none"}, "notes_on_the_results": {"notes": ["VASP then ran HSE06 on two of the defect's structures and on the perfect cell, with the atoms held. Those are the states that were stable in r²SCAN or might become so, and the hybrid hasn't tested any other charge. The valence-band top is the perfect cell's highest level, moved by HSE06's own step from its k-point to the true top, and the gap of 1.4 eV is HSE06's by our DFT code. These values leave out spin–orbit coupling, which narrows the ground state's gap by 0.02 eV. The step from the perfect cell's highest filled level to the valence-band top is 0.37 eV, by two HSE06 runs in our DFT code on r²SCAN+rVV10's structures: the perfect supercell at its one k-point, and the crystal's own cell on a k-mesh. Having only one k-point shifts that level, usually downwards through the exact exchange, and counting the step from it cancels that error.", "As the Fermi level rises through the gap, the defect's charge goes from +1 to −1. (+1/−1) lies 1.09 eV above the valence-band top and 0.29 eV below the conduction-band bottom. It takes more than one electron at once (negative U), and there the charge 0 lies 0.27 eV higher by a hydrogen-like estimate.", "Counting from the valence-band top, the study from r²SCAN+rVV10's energies, in the same gap, has (+1/−1) at 1.02 eV.", "At a charge of +1, it has 1 S at 1.35 Å. At a charge of −1, it has 2 Y at 2.11 Å.", "The remaining notes are on the crystal's structure and ground state.", "The crystal's relaxation moved far from the starting structure.", "The crystal's strongest bonds, judged by their lengths, formed layers before its relaxation, and now form a three-dimensional network."]}, "run_times": {"this_property": ["Our DFT code, r²SCAN single point, 2 runs (10 atoms): 9 s (40 k-points) and 15 s (168 k-points) on 4 vCPUs (AMD EPYC).", "Our DFT code, r²SCAN single point with band energies (10 atoms, 40 k-points, bands at 93 k-points): 6 s on 16 vCPUs (AMD EPYC).", "Our DFT code, r²SCAN single point with band energies (10 atoms, 40 k-points, bands at 11 k-points): 7 s on 4 vCPUs (AMD EPYC).", "Our DFT code, HSE06 single point with band energies (10 atoms, 72 k-points, bands at 1 k-point): 77 s on 16 vCPUs (Intel Xeon).", "Our DFT code, r²SCAN single point with band energies (10 atoms, 96 k-points, bands at 4 k-points): 10 s on 4 vCPUs (Intel Xeon).", "Our DFT code, r²SCAN DFPT Γ-point phonons, permittivity and Born charges with their ground state (10 atoms, 90 k-points, further k-points of its own for the field's response): 66 s on 16 vCPUs (Intel Xeon).", "pydefect, finite-size charge corrections, 13 runs: 2 s each on 4 vCPUs, summing to 26 s.", "Our DFT code, HSE06 single point of the perfect supercell for the step to the valence-band top (50 atoms, 1 k-point): 14 s on 16 vCPUs (Intel Xeon).", "Our DFT code, HSE06 single point with band edges for the step to the valence-band top (10 atoms, 112 k-points): 18 s on 16 vCPUs (Intel Xeon).", "Its runs, timed or not, include those on the perfect crystal, and the semilocal search for the defect's structures."]}}